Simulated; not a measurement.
{"formula": "TaNbO2N2", "space_group": "C2/m", "property": "infrared spectrum", "method": {"name": "r²SCAN, from the harmonic vibrations at Γ and the Born charges", "program": "dft", "known_error": "In our tests of r²SCAN on 200 measured infrared and Raman lines of 41 crystals, half of the frequencies were within 1.6% and nine in ten within 7%, soft ones worst, but no intensity was compared with a measurement."}, "notes": ["By symmetry, the optical modes are 12Ag + 6Bg, seen in Raman spectra alone; and 5Au + 10Bu, seen in infrared spectra alone.", "Only a few kinds of bond are examined in naming a mode's motion, so it may also stretch others.", "The lines are at their harmonic, transverse frequencies. Stability away from Γ wasn't calculated. Intensities are areas, averaged over directions and for a mole of the formula as it's written. A relative one has the largest as 100, and is null where symmetry forbids the line. Brackets give the direction of the field that is absorbed. Only the main shares of the kinetic energy are given.", "The values leave out spin–orbit coupling.", "The remaining notes are on the crystal's structure and ground state.", "The gap in r²SCAN is typically 20 to 30% too narrow, by our tests."], "structure": {"cell": {"a": 13.086, "b": 3.855, "c": 6.746, "beta": 107.77}, "sites": [["Ta", "4i", 0.1046, 0, 0.211], ["Nb", "4i", 0.1857, 0, 0.8065], ["O", "4i", 0.1411, 0, 0.5068], ["O", "4i", 0.3681, 0, 0.7905], ["N", "4i", 0.0539, 0, 0.8625], ["N", "4i", 0.2575, 0, 0.148]], "relaxed_in": "r²SCAN", "starting_structure": "a calculated one, made by putting other elements into a structure from the Materials Project or the Crystallography Open Database and relaxing it with the learned potential PET-OMat"}, "values": {"infrared_active_lines": 15, "strongest_line_cm-1": 479, "its_intensity_km_per_mol": 4366, "total_intensity_km_per_mol": 17991, "highest_polar_longitudinal_frequency_cm-1": 1025, "lines": [{"frequency_cm-1": 69, "symmetry": "Bg", "relative_intensity": null, "raman_active": true, "kinetic_energy": "Ta 94%"}, {"frequency_cm-1": 96, "symmetry": "Ag", "relative_intensity": null, "raman_active": true, "kinetic_energy": "Ta 68%, Nb 29%"}, {"frequency_cm-1": 111, "symmetry": "Au (∥ b)", "relative_intensity": 2, "raman_active": false, "kinetic_energy": "Nb 49%, Ta 43%"}, {"frequency_cm-1": 119, "symmetry": "Ag", "relative_intensity": null, "raman_active": true, "kinetic_energy": "Ta 77%, Nb 19%"}, {"frequency_cm-1": 140, "symmetry": "Bg", "relative_intensity": null, "raman_active": true, "kinetic_energy": "Nb 82%"}, {"frequency_cm-1": 156, "symmetry": "Ag", "relative_intensity": null, "raman_active": true, "kinetic_energy": "O 88%"}, {"frequency_cm-1": 196, "symmetry": "Bu (⊥ b)", "relative_intensity": 12, "raman_active": false, "kinetic_energy": "O 62%, Ta 19%, Nb 16%"}, {"frequency_cm-1": 221, "symmetry": "Au (∥ b)", "relative_intensity": 24, "raman_active": false, "kinetic_energy": "O 85%"}, {"frequency_cm-1": 221, "symmetry": "Bu (⊥ b)", "relative_intensity": 45, "raman_active": false, "kinetic_energy": "O 66%, N 19%"}, {"frequency_cm-1": 228, "symmetry": "Bg", "relative_intensity": null, "raman_active": true, "kinetic_energy": "O 89%"}, {"frequency_cm-1": 246, "symmetry": "Bu (⊥ b)", "relative_intensity": 4, "raman_active": false, "kinetic_energy": "Nb 46%, O 31%, Ta 17%"}, {"frequency_cm-1": 253, "symmetry": "Bu (⊥ b)", "relative_intensity": 23, "raman_active": false, "kinetic_energy": "O 72%"}, {"frequency_cm-1": 257, "symmetry": "Ag", "relative_intensity": null, "raman_active": true, "kinetic_energy": "O 45%, Nb 43%"}, {"frequency_cm-1": 276, "symmetry": "Ag", "relative_intensity": null, "raman_active": true, "kinetic_energy": "O 62%, Nb 31%"}, {"frequency_cm-1": 276, "symmetry": "Bg", "relative_intensity": null, "raman_active": true, "kinetic_energy": "N 79%"}, {"frequency_cm-1": 296, "symmetry": "Bu (⊥ b)", "relative_intensity": 9, "raman_active": false, "kinetic_energy": "Nb 38%, Ta 35%"}, {"frequency_cm-1": 303, "symmetry": "Au (∥ b)", "relative_intensity": 6, "raman_active": false, "kinetic_energy": "N 92%"}, {"frequency_cm-1": 308, "symmetry": "Ag", "relative_intensity": null, "raman_active": true, "kinetic_energy": "O 38%, Nb 36%, Ta 19%"}, {"frequency_cm-1": 324, "symmetry": "Ag", "relative_intensity": null, "raman_active": true, "kinetic_energy": "O 45%, Nb 26%, Ta 16%"}, {"frequency_cm-1": 378, "symmetry": "Bu (⊥ b)", "relative_intensity": 32, "raman_active": false, "kinetic_energy": "N 55%, O 31%"}, {"frequency_cm-1": 421, "symmetry": "Bu (⊥ b)", "relative_intensity": 18, "raman_active": false, "kinetic_energy": "N 79%, O 17%", "motion": "stretches Nb–N"}, {"frequency_cm-1": 473, "symmetry": "Ag", "relative_intensity": null, "raman_active": true, "kinetic_energy": "N 88%"}, {"frequency_cm-1": 479, "symmetry": "Au (∥ b)", "relative_intensity": 100, "raman_active": false, "kinetic_energy": "N 56%, O 38%", "motion": "stretches Nb–N"}, {"frequency_cm-1": 532, "symmetry": "Bg", "relative_intensity": null, "raman_active": true, "kinetic_energy": "O 75%, N 22%", "motion": "stretches Ta–O"}, {"frequency_cm-1": 545, "symmetry": "Ag", "relative_intensity": null, "raman_active": true, "kinetic_energy": "N 88%"}, {"frequency_cm-1": 556, "symmetry": "Bu (⊥ b)", "relative_intensity": 41, "raman_active": false, "kinetic_energy": "N 77%"}, {"frequency_cm-1": 564, "symmetry": "Ag", "relative_intensity": null, "raman_active": true, "kinetic_energy": "N 90%"}, {"frequency_cm-1": 626, "symmetry": "Au (∥ b)", "relative_intensity": 0, "raman_active": false, "kinetic_energy": "O 60%, N 39%", "motion": "stretches Ta–O"}, {"frequency_cm-1": 674, "symmetry": "Ag", "relative_intensity": null, "raman_active": true, "kinetic_energy": "O 73%, N 25%", "motion": "stretches Ta–O"}, {"frequency_cm-1": 691, "symmetry": "Bg", "relative_intensity": null, "raman_active": true, "kinetic_energy": "N 76%, O 23%", "motion": "stretches Nb–N"}, {"frequency_cm-1": 792, "symmetry": "Bu (⊥ b)", "relative_intensity": 42, "raman_active": false, "kinetic_energy": "O 79%, N 20%", "motion": "stretches Ta–O"}, {"frequency_cm-1": 875, "symmetry": "Bu (⊥ b)", "relative_intensity": 54, "raman_active": false, "kinetic_energy": "N 97%", "motion": "stretches Nb–N"}, {"frequency_cm-1": 953, "symmetry": "Ag", "relative_intensity": null, "raman_active": true, "kinetic_energy": "N 78%, O 20%", "motion": "stretches Nb–N"}]}, "ground_state": {"method": "r²SCAN", "program": "dft", "energy_above_hull_meV_per_atom": 41, "magnetic_order": "none"}, "notes_on_the_results": {"notes": ["The Born charges, as means over directions and each element's atoms, are 7.76 for Ta, 6.91 for Nb, −3.44 for O and −3.89 for N. A line's dipole needn't follow from the mean Born charges, since their principal values run from −8.15 to −1.06 for O and from −7.65 to −1.04 for N."]}, "run_times": {"this_property": ["r²SCAN DFPT Γ-point phonons, permittivity and Born charges with their ground state (12 atoms, 96 k-points, further k-points of its own for the field's response): 54 s on 4 vCPUs (AMD EPYC 9R45)."]}}